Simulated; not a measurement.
{"formula": "Sr2IrNbO6", "space_group": "Fm-3m", "property": "Mössbauer parameters", "of": {"nucleus": "193Ir"}, "method": {"name": "r²SCAN", "program": "dft", "known_error": "In our tests its isomer shifts missed 7 measured ones by 0.12 mm/s on average, of a range of 2.5, but none was in an alloy."}, "notes": ["The parameters are for atoms at rest. They are calculated with harder PAW data than usual. Velocities are for the γ ray of 73 keV.", "The isomer shift is against Ir metal, from the density at the nucleus by a straight line that is fitted to the measured shifts of 7 sites. So few sites make the known error itself unsure, and five of them are complex ions, which we calculated in salts of our own choice.", "The values leave out spin–orbit coupling.", "The remaining notes are on the crystal's structure and ground state.", "In our tests on compounds of Rh, Ir, Pd, Pt or Au with oxygen or a halogen, the gap in r²SCAN was typically 30 to 50% narrower than HSE06's, which may itself be too wide.", "With spin–orbit coupling a gap in r²SCAN is usually too narrow, so it needn't be nearer the real one than the gap without."], "structure": {"cell": {"a": 7.977}, "sites": [["Sr", "8c", 0.25, 0.25, 0.25], ["Ir", "4a", 0, 0, 0], ["Nb", "4b", 0.5, 0.5, 0.5], ["O", "24e", 0.2531, 0, 0]], "relaxed_in": "r²SCAN", "starting_structure": "a calculated one from the Open Quantum Materials Database"}, "values": {"sites": {"Ir": {"isomer_shift_mm_per_s": -1.9, "quadrupole_splitting_mm_per_s": 0}}}, "ground_state": {"method": "r²SCAN", "program": "dft", "energy_above_hull_meV_per_atom": 13, "magnetic_order": "none"}, "notes_on_the_results": {"notes": ["By Löwdin's projections, Ir's d orbitals hold 7.25 electrons. These counts move charge from anions to cations, so they compare only between sites with like neighbours, and to about 0.03 electron."]}, "run_times": {"this_property": ["r²SCAN single point with electric field gradients (10 atoms, 7×7×7 k-mesh, 800 eV cutoff): 10 s on 4 vCPUs (AMD EPYC).", "r²SCAN single point (10 atoms, 7×7×7 k-mesh): 7 s on 4 vCPUs (AMD EPYC).", "Together these used 68 vCPU-seconds."]}}